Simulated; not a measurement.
{"formula": "Y3SbO7", "space_group": "Cmcm", "property": "core-level binding energy in X-ray photoemission", "of": {"line": "O 1s"}, "method": {"name": "HSE06 without the valence electrons' spin–orbit coupling, with a core electron taken out of one atom in a supercell of 88 atoms, and the valence electrons relaxed (ΔSCF)", "program": "dft", "known_error": "In our tests without moments, this calculation in HSE06 missed 25 measured lines of B to Ti by 0.45 eV on average, mostly on the low side."}, "notes": ["The hole leaves the supercell charged. The DFT code adds 0.50 eV for its periodic images, with the electrons' permittivity of 3.9 that it gives in r²SCAN.", "Counted from the valence band's top, an energy tells as much of that top as of the atom's charge, and a spectrum that is counted from the Fermi level would lie higher.", "The sites of O are numbered as the structure lists them, and a value without a site is the mean over its atoms.", "The energies are the calculation's own, with no measured line to set their scale. In the supercell, the DFT code's search for a lower state of the electrons was off. Satellites, vibrations and surfaces are left out.", "The remaining notes are on the crystal's structure and ground state.", "The gap in r²SCAN is typically 20 to 30% too narrow, by our tests."], "caution": "The crystal's structure or ground state is in some doubt; see the notes after the results.", "structure": {"cell": {"a": 7.422, "b": 10.495, "c": 7.462}, "sites": [["Y", "4a", 0, 0, 0], ["Y", "8g", 0.2343, 0.2656, 0.25], ["Sb", "4b", 0, 0.5, 0], ["O", "4c", 0, 0.1376, 0.25], ["O", "4c", 0, 0.4322, 0.25], ["O", "4c", 0, 0.8703, 0.25], ["O", "16h", 0.1959, 0.3755, 0.5299]], "relaxed_in": "r²SCAN", "starting_structure": "a calculated one from the Materials Project"}, "values": {"binding_energy_from_the_valence_band_top_eV": 526.78, "binding_energy_from_the_valence_band_top_by_site_eV": {"O1": 525.91, "O2": 527.81, "O3": 526.38, "O4": 526.84}, "counted_from": "the valence band's top"}, "ground_state": {"method": "r²SCAN", "program": "dft", "energy_above_hull_meV_per_atom": 0, "magnetic_order": "none"}, "notes_on_the_results": {"notes": ["The same calculation in plain r²SCAN gives a mean of 528.22 eV. Part of that difference is the core's own, and alike in all of the element's crystals.", "The remaining notes are on the crystal's structure and ground state.", "Learned potentials relaxed some other structures of this formula and put them higher, and DFT didn't calculate them, so one may still be lower."]}, "run_times": {"this_property": ["HSE06 single point (22 atoms, 36 k-points): 24 s on 16 vCPUs (AMD EPYC).", "r²SCAN DFPT permittivity and Born charges with their ground state (22 atoms, 36 k-points, further k-points of its own for the field's response): 16 s on 16 vCPUs (Intel Xeon).", "pydefect, image-charge correction: 2 s on 4 vCPUs (AMD EPYC).", "HSE06 ΔSCF core-level binding energy from a ground state and a spin-polarised core-hole run, 4 runs (88 atoms, 9 k-points): 40 to 44 min each on 32 vCPUs, summing to 2.8 h.", "r²SCAN single point (22 atoms, 36 k-points): 11 s on 4 vCPUs (AMD EPYC).", "r²SCAN ΔSCF core-level binding energy from a ground state and a spin-polarised core-hole run, 4 runs (88 atoms, 9 k-points): 1.9 to 3.1 min each on 16 vCPUs (AMD EPYC), summing to 9.6 min.", "Together these used 94 vCPU-hours."]}}